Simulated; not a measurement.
{"formula": "Ba2SmInSe5", "space_group": "Cmc2_1", "property": "surface energy and band edges", "of": {"face": "(0 0 1)", "terminations": ["Ba, with Se at 0.28 Å beneath it as cut", "Se, with Ba at 0.65 Å, Se at 1.34 Å and In at 2.29 Å beneath it as cut"]}, "method": {"name": "r²SCAN+rVV10 on a slab", "program": "our DFT code"}, "notes": ["The cut breaks 17.2 Ba–Se (3.31 to 3.86 Å) bonds per nm², for the two new faces together.", "The slab's two sides differ, so its energy and stress are their means, and any pair of numbers is in the order of the terminations.", "The slab is bare and stoichiometric. A learned potential (PET-OMat) chose its cut.", "The remaining notes are on the crystal's structure and ground state.", "Sm is calculated as trivalent, with its 4f electrons held in the core, so their moment and levels are left out. Its PAW file is pslibrary's, regenerated with an added f projector that was set by agreement with VASP.", "Sm's empty 4f level may really lie below the conduction band, and narrow the gap.", "The gap in r²SCAN+rVV10 is typically 20 to 30% too narrow, by our tests."], "caution": "Some of these results are doubtful; see the notes after them.", "structure": {"cell": {"a": 4.302, "b": 18.905, "c": 13.325}, "sites": [["Ba", "4a", 0, 0.1164, 0], ["Ba", "4a", 0, 0.1312, 0.3675], ["Sm", "4a", 0, 0.211, 0.6646], ["In", "4a", 0, 0.4486, 0.2449], ["Se", "4a", 0, 0.0481, 0.6322], ["Se", "4a", 0, 0.2909, 0.021], ["Se", "4a", 0, 0.3143, 0.3158], ["Se", "4a", 0, 0.3588, 0.6813], ["Se", "4a", 0, 0.4948, 0.9166]], "relaxed_in": "r²SCAN+rVV10", "starting_structure": "a measured one from the Crystallography Open Database", "slab": {"atoms": 36, "thickness_A": 26.6, "surface_cell": {"a": 4.3, "b": 9.69, "gamma": 77.2}}}, "values": {"mean_surface_energy_J_per_m2": null, "ionisation_energy_eV": null, "electron_affinity_eV": null}, "ground_state": {"method": "r²SCAN+rVV10", "program": "our DFT code", "energy_above_hull_meV_per_atom": 0, "magnetic_order_without_4f_moments": "none"}, "notes_on_the_results": {"notes": ["As cut, the slab has an electric field inside, from a polar cut or from charge that passes between its sides, and it wasn't relaxed. Another termination of this face needn't have one. Such a field tilts a slab's levels, and makes its energy depend on its thickness. So its figures are unreliable, and none is given as a value."], "on_the_method": {"known_error": "None applies, since it gives no value."}}, "run_times": {"this_property": ["The learned potential PET-OMat, first guess at the structure, which DFT may not use (18 atoms): 8 s on 4 vCPUs (Intel Xeon).", "The learned potential PET-OMat, screening and relaxations of candidate slabs, 5 runs (at most 128 atoms): from 50 s (1 face) to 5.0 min (14 faces) on 16 vCPUs, summing to 12 min.", "Our DFT code, r²SCAN+rVV10 relaxation in a fixed cell (36 atoms, 8 k-points, cell with vacuum, 7 steps): 6.3 min on 4 vCPUs (Intel Xeon 6975P-C).", "Our DFT code, r²SCAN+rVV10 relaxation in a fixed cell, 5 runs (cell with vacuum): from 76 s (54 atoms, 8 k-points, 5 steps) to 25 min (180 atoms, 3 k-points, 8 steps) on 16 vCPUs (Intel Xeon), summing to 41 min.", "Our DFT code, r²SCAN+rVV10 relaxation in a fixed cell (90 atoms, 18 k-points, cell with vacuum, 8 steps): 13 min on 32 vCPUs (Intel Xeon).", "Our DFT code, r²SCAN+rVV10 single point, 9 runs: from 47 s (18 atoms, 30 k-points) to 7.0 min (54 atoms, 10 k-points, cell with vacuum) on 4 vCPUs (Intel Xeon), summing to 17 min.", "Our DFT code, r²SCAN+rVV10 single point, 4 runs: from 6 s (54 atoms, 21 k-points, cell with vacuum) to 19 s (108 atoms, 18 k-points, cell with vacuum) on one H100 GPU, summing to 44 s.", "Our DFT code, r²SCAN+rVV10 single point, 19 runs: from 16 s (36 atoms, 8 k-points, cell with vacuum) to 24 min (90 atoms, 26 k-points, cell with vacuum) on 16 vCPUs, summing to 2.2 h.", "Our DFT code, r²SCAN+rVV10 single point (180 atoms, 14 k-points, cell with vacuum): 39 min on 32 vCPUs (Intel Xeon).", "Our DFT code, r²SCAN+rVV10 single point with band energies, 2 runs (cell with vacuum): 7.1 min (54 atoms, 21 k-points, bands at 21 k-points) and 20 min (90 atoms, 26 k-points, bands at 14 k-points) on 16 vCPUs (Intel Xeon).", "Our DFT code, r²SCAN+rVV10 single point with band energies, 2 runs (18 atoms, 20 k-points, bands at 1 k-point): 24 to 41 s each on 4 vCPUs (Intel Xeon).", "Our DFT code, r²SCAN+rVV10 single point with band energies (180 atoms, 4 k-points, bands at 11 k-points, cell with vacuum): 20 min on 32 vCPUs (Intel Xeon).", "Our DFT code, HSE06 single point (18 atoms, 20 k-points): 3.4 min on 32 vCPUs (Intel Xeon).", "Our DFT code, HSE06 single point, unfinished (36 atoms, 8 k-points, cell with vacuum): 10 h on 16 vCPUs (Intel Xeon).", "Our DFT code, HSE06 single point, out of memory (108 atoms, 2 k-points, cell with vacuum): 23 s on 16 vCPUs (Intel Xeon).", "Together these used 259 vCPU-hours and 44 s of an H100.", "These runs were for 7 cuts of its faces together."]}}